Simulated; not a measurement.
{"material": "amorphous SiO₂/largely crystalline HfO₂ with an oxide layer of 75% Ge and 25% Ca", "family": "dipole layers between amorphous silica and largely crystalline hafnia", "design": {"dopant": "Ge", "codopant": "Ca", "share": 25}, "added_cations_1e14_per_cm2": {"Ca": 1.81, "Ge": 5.44}, "method": "Learned potentials made this structure. NEP89 quenched the two films, and PET-MAD relaxed them, and then, with every mass set to 25 u, melted the middle of the stack at 5000 K, held it at 3200 K for 4.5 ps, cooled it to 1400 K in 9 ps and then to 100 K, and relaxed it. r²SCAN at 500 eV (PAW, Γ point, dipole correction) then relaxed it for up to 12 steps, towards 0.12 eV/Å. Atoms tagged 0 stayed where the potentials put them, and those tagged 2 moved as one body. The undoped stacks' and crystalline oxides' values were calculated beforehand in the DFT code, with the same PAW files. A threshold shift is the vacuum step of a blank, which is the same stack with a layer of HfO₂, less this stack's.", "check_against_measurements": "This method missed its check: for six elements, differences between mean shifts were 0.32 V off, where 0.25 was allowed and predicting no change gives 0.44. That supports a large change's direction, and not its size. The other quantities are unchecked. No measured shift was compared for Ca. No measured shift was compared for Ge.", "limits": "There is no silicon channel, gate metal or fixed charge, and the layer was put at the interface by hand. The potentials have no explicit long-range electrostatics. PET-MAD's energies favour large dipoles more than r²SCAN's do, so it probably exaggerates differences between layers. The slab's free faces can set its gap. The melt's height is fixed by an assumed volume for each oxide, which the added thickness mostly repeats.", "note": "This is one small glass. Its step scatters from glass to glass by 0.6 to 1.2 V, depending on the layer, so only the mean of many is a prediction. A state's shares are as the DFT code divides it among the atoms, and another division would give other shares.", "zero_of_the_shifts": "The blank only adds HfO₂ to HfO₂, which should shift nothing, yet its vacuum step lies 0.26 ± 0.05 V from that of the stack with no layer, for an unknown cause. So the zero of these shifts is unsure by about that much, and those from the blank were mostly more negative than the measured ones. This layer's mean shift is negative from the blank and positive from the stack with no layer, so the calculation doesn't show which way it moves a threshold.", "threshold_shift_of_all_cells_V": {"mean": -0.26, "standard_error": 0.087, "cells": 128, "mean_from_the_stack_with_no_layer": 0.005}, "r2SCAN": {"vacuum_step_hafnia_less_silica_eV": 0.393, "slab_gap_eV": 3.001, "highest_filled_state_shares": {"Si": 0.0, "O": 0.96, "Hf": 0.04, "Ge": 0.0, "Ca": 0.0}, "lowest_empty_state_shares": {"Si": 0.09, "O": 0.65, "Hf": 0.04, "Ge": 0.19, "Ca": 0.03}, "threshold_shift_V": -1.994, "largest_force_left_eV_per_angstrom": 0.066, "dopants": {"Ca": {"effective_coordination_number": 3.97, "oxygen_bond_angstrom": 2.297, "share_of_its_oxygens_on_Si": 0.0, "share_of_its_oxygens_on_Hf": 0.86}, "Ge": {"effective_coordination_number": 3.98, "oxygen_bond_angstrom": 1.753, "share_of_its_oxygens_on_Si": 0.3, "share_of_its_oxygens_on_Hf": 0.45}}, "Si_O_Si_bridges": 44, "oxygens_on_one_Si": 8, "O_O_bonds": 0}, "structure_from_the_learned_potentials": {"cell_angstrom": [10.5, 10.5, 29.0], "elements": "Si Si Si Si O Si O O O O O O O O Si O Si O O O O Si Si O Si O Si Si O Si O Si O O Si O O Si Si O Si O O O Si O Si O O O O O O O O Si O O O Si O O O O O O Si O O O Si O O O O Hf Hf Hf O O Hf O Hf O Hf O O Hf O O Hf Hf O O Hf Hf O O Hf Hf O O O O Hf O O Hf O Hf O O Hf O O O O O O O Hf O O O O Hf Hf O O O O O Hf Hf O O O O O O O O Hf Hf O O O Ge Ge O Ca Ca O O Ge O Ge O O Ge Ge O O O O O", "tags": "1011010101001010100110011001000000101001000111001101111100101101010111101222222221111221111221211111112211122121212122121112112122111222121222221111111111111111111111", "positions_angstrom": [[5.655, 10.096, 11.822], [0.029, 0.477, 6.299], [2.68, 3.192, 11.646], [1.268, 1.215, 9.901], [0.359, 4.674, 5.66], [9.223, 2.506, 10.989], [9.82, 3.483, 7.682], [8.788, 1.124, 11.777], [0.684, 6.24, 7.87], [7.144, 9.475, 12.019], [0.181, 1.954, 5.648], [3.672, 9.9, 7.952], [10.444, 7.512, 10.114], [10.15, 7.222, 5.671], [4.633, 3.881, 9.574], [7.643, 7.976, 5.749], [10.33, 6.135, 9.215], [6.54, 6.491, 7.547], [8.519, 3.264, 5.379], [5.321, 10.291, 10.225], [1.724, 8.102, 12.28], [5.299, 6.483, 8.559], [2.772, 0.63, 7.35], [3.877, 3.051, 12.728], [8.562, 10.007, 11.476], [7.267, 3.893, 7.602], [9.726, 9.904, 8.82], [5.726, 7.572, 15.099], [4.418, 3.445, 8.051], [9.18, 8.419, 6.176], [9.658, 9.838, 5.5], [4.358, 3.107, 6.48], [4.987, 6.878, 5.468], [2.139, 1.494, 8.578], [0.23, 4.801, 11.82], [1.559, 10.446, 6.508], [10.32, 7.645, 18.056], [0.732, 6.16, 6.24], [6.57, 6.749, 5.959], [4.981, 7.937, 9.261], [3.713, 6.039, 6.131], [9.44, 8.628, 7.795], [3.912, 6.239, 7.735], [5.469, 2.76, 10.392], [4.226, 9.374, 9.42], [4.157, 7.498, 15.463], [8.556, 4.02, 8.557], [9.779, 0.637, 7.744], [6.643, 3.879, 12.627], [9.553, 7.06, 15.622], [2.232, 6.563, 5.738], [0.022, 2.203, 10.1], [5.43, 5.306, 9.651], [9.712, 9.006, 12.123], [8.224, 3.138, 9.881], [0.205, 7.776, 11.699], [7.074, 5.351, 5.309], [8.817, 5.601, 8.88], [9.548, 3.71, 12.044], [9.993, 3.36, 6.071], [0.459, 5.038, 10.236], [2.2, 1.692, 11.167], [3.708, 4.437, 5.783], [0.565, 10.22, 9.75], [3.584, 1.677, 6.392], [1.569, 4.112, 12.4], [7.146, 3.866, 5.977], [3.199, 4.009, 10.337], [2.929, 9.446, 10.463], [8.51, 9.879, 9.863], [2.864, 9.334, 12.113], [5.812, 2.971, 5.747], [2.136, 4.217, 18.381], [0.782, 6.449, 23.639], [7.786, 6.448, 23.631], [4.285, 10.33, 22.161], [6.034, 2.494, 23.261], [7.785, 10.332, 22.163], [6.034, 3.965, 21.869], [9.537, 6.493, 21.676], [9.534, 2.494, 23.268], [1.002, 9.55, 15.615], [1.151, 9.231, 18.401], [10.302, 2.275, 18.429], [8.576, 8.19, 17.174], [6.036, 6.492, 21.676], [9.535, 3.965, 21.877], [1.408, 2.654, 17.182], [9.658, 10.03, 17.907], [4.88, 4.685, 19.875], [6.019, 9.174, 19.541], [7.785, 5.08, 22.158], [7.781, 3.642, 23.689], [8.169, 5.475, 17.42], [0.785, 5.082, 22.164], [3.832, 0.607, 17.855], [1.813, 0.815, 17.945], [5.023, 7.5, 19.015], [8.974, 3.886, 18.619], [4.074, 3.924, 18.171], [6.682, 7.396, 16.419], [1.186, 1.732, 15.34], [2.531, 1.245, 21.679], [2.534, 9.218, 21.877], [9.437, 0.744, 19.546], [0.634, 10.196, 20.05], [4.408, 10.204, 19.916], [0.783, 10.332, 22.164], [6.036, 1.242, 21.678], [3.617, 7.316, 17.419], [2.531, 6.496, 21.68], [8.513, 4.773, 14.458], [4.285, 5.08, 22.16], [5.988, 4.047, 15.347], [4.286, 6.447, 23.634], [8.036, 2.307, 19.588], [9.534, 9.216, 21.872], [4.285, 3.64, 23.687], [4.789, 5.594, 17.37], [6.035, 9.214, 21.872], [6.183, 2.918, 20.042], [2.317, 10.386, 13.226], [7.508, 4.785, 19.91], [0.784, 1.199, 23.639], [6.289, 3.517, 17.936], [6.394, 6.036, 18.624], [2.534, 2.494, 23.264], [7.715, 10.251, 20.039], [7.783, 8.89, 23.689], [0.781, 8.892, 23.69], [2.133, 7.391, 19.021], [4.593, 2.126, 19.151], [0.964, 5.98, 18.324], [2.533, 7.744, 23.265], [4.285, 8.889, 23.688], [0.785, 3.642, 23.691], [8.493, 2.736, 16.605], [7.785, 1.199, 23.638], [3.071, 9.217, 17.686], [4.284, 1.198, 23.633], [2.535, 3.966, 21.875], [9.534, 1.245, 21.682], [6.035, 7.742, 23.261], [9.534, 7.743, 23.262], [5.926, 9.136, 14.617], [10.336, 4.914, 19.565], [5.753, 1.028, 12.581], [6.795, 2.872, 16.361], [5.48, 2.675, 12.137], [6.203, 1.408, 15.613], [9.668, 0.74, 15.943], [1.238, 7.467, 14.828], [10.464, 6.311, 12.473], [5.754, 10.064, 17.605], [6.34, 10.202, 15.92], [3.733, 0.252, 15.746], [6.796, 4.874, 14.052], [3.421, 2.515, 16.903], [4.462, 9.131, 12.417], [2.184, 0.237, 15.006], [9.181, 5.384, 15.944], [10.487, 4.516, 16.787], [2.002, 6.423, 16.594], [6.188, 6.502, 13.925], [7.532, 7.768, 18.837], [8.045, 9.79, 16.001]]}, "structure_after_r2SCAN": {"cell_angstrom": [10.5, 10.5, 29.0], "elements": "Si Si Si Si O Si O O O O O O O O Si O Si O O O O Si Si O Si O Si Si O Si O Si O O Si O O Si Si O Si O O O Si O Si O O O O O O O O Si O O O Si O O O O O O Si O O O Si O O O O Hf Hf Hf O O Hf O Hf O Hf O O Hf O O Hf Hf O O Hf Hf O O Hf Hf O O O O Hf O O Hf O Hf O O Hf O O O O O O O Hf O O O O Hf Hf O O O O O Hf Hf O O O O O O O O Hf Hf O O O Ge Ge O Ca Ca O O Ge O Ge O O Ge Ge O O O O O", "tags": "1011010101001010100110011001000000101001000111001101111100101101010111101222222221111221111221211111112211122121212122121112112122111222121222221111111111111111111111", "positions_angstrom": [[5.663, 9.911, 11.786], [0.029, 0.477, 6.299], [2.7, 3.167, 11.649], [1.272, 1.189, 9.906], [0.359, 4.674, 5.66], [9.203, 2.461, 10.979], [9.82, 3.483, 7.682], [8.769, 1.079, 11.763], [0.684, 6.24, 7.87], [7.182, 9.392, 12.003], [0.181, 1.954, 5.648], [3.672, 9.9, 7.952], [10.422, 7.478, 10.114], [10.15, 7.222, 5.671], [4.639, 3.856, 9.58], [7.643, 7.976, 5.749], [10.335, 6.113, 9.218], [6.54, 6.491, 7.547], [8.519, 3.264, 5.379], [5.364, 10.223, 10.194], [1.777, 7.926, 12.166], [5.299, 6.483, 8.559], [2.772, 0.63, 7.35], [3.918, 3.019, 12.702], [8.588, 9.961, 11.477], [7.267, 3.893, 7.602], [9.726, 9.904, 8.82], [5.912, 6.973, 15.042], [4.418, 3.445, 8.051], [9.18, 8.419, 6.176], [9.658, 9.838, 5.5], [4.358, 3.107, 6.48], [4.987, 6.878, 5.468], [2.139, 1.494, 8.578], [0.238, 4.756, 11.793], [1.559, 10.446, 6.508], [10.538, 6.936, 17.995], [0.732, 6.16, 6.24], [6.57, 6.749, 5.959], [4.993, 7.923, 9.242], [3.713, 6.039, 6.131], [9.44, 8.628, 7.795], [3.912, 6.239, 7.735], [5.437, 2.675, 10.345], [4.24, 9.352, 9.398], [4.354, 6.835, 15.431], [8.556, 4.02, 8.557], [9.779, 0.637, 7.744], [6.812, 3.445, 12.549], [9.784, 6.381, 15.594], [2.232, 6.563, 5.738], [-0.001, 2.141, 10.084], [5.432, 5.286, 9.638], [9.766, 8.983, 12.11], [8.227, 3.117, 9.862], [0.214, 7.712, 11.702], [7.074, 5.351, 5.309], [8.817, 5.601, 8.88], [9.577, 3.66, 12.007], [9.993, 3.36, 6.071], [0.472, 4.995, 10.207], [2.195, 1.674, 11.173], [3.708, 4.437, 5.783], [0.588, 10.188, 9.718], [3.584, 1.677, 6.392], [1.592, 4.106, 12.397], [7.146, 3.866, 5.977], [3.206, 3.992, 10.339], [2.949, 9.404, 10.426], [8.52, 9.856, 9.862], [2.931, 9.127, 12.051], [5.812, 2.971, 5.747], [2.381, 3.552, 18.34], [1.041, 5.663, 23.571], [8.044, 5.662, 23.564], [4.544, 9.544, 22.094], [6.293, 1.708, 23.194], [8.044, 9.546, 22.095], [6.294, 3.179, 21.801], [9.796, 5.707, 21.608], [9.793, 1.708, 23.201], [1.244, 8.927, 15.492], [1.38, 8.517, 18.336], [10.495, 1.529, 18.326], [8.798, 7.527, 17.11], [6.295, 5.706, 21.608], [9.794, 3.179, 21.81], [1.643, 1.982, 17.203], [9.887, 9.316, 17.837], [5.146, 3.972, 19.836], [6.272, 8.479, 19.484], [8.044, 4.294, 22.091], [8.04, 2.856, 23.621], [8.323, 4.768, 17.383], [1.044, 4.296, 22.097], [4.059, -0.09, 17.848], [2.046, 0.116, 17.921], [5.25, 6.813, 19.014], [9.181, 3.153, 18.544], [4.316, 3.228, 18.14], [6.904, 6.796, 16.318], [1.377, 1.144, 15.362], [2.79, 0.459, 21.612], [2.792, 8.432, 21.81], [9.676, 0.014, 19.502], [0.871, 9.448, 19.981], [4.654, 9.488, 19.836], [1.042, 9.546, 22.097], [6.295, 0.456, 21.611], [3.858, 6.613, 17.411], [2.79, 5.71, 21.613], [8.699, 4.159, 14.445], [4.544, 4.294, 22.092], [6.167, 3.395, 15.264], [4.545, 5.661, 23.567], [8.26, 1.551, 19.507], [9.793, 8.43, 21.805], [4.544, 2.854, 23.62], [5.071, 4.909, 17.37], [6.294, 8.428, 21.804], [6.41, 2.142, 19.988], [2.466, 10.169, 13.181], [7.746, 4.011, 19.859], [1.043, 0.413, 23.572], [6.464, 2.706, 17.862], [6.611, 5.332, 18.691], [2.793, 1.708, 23.197], [7.981, 9.505, 19.974], [8.042, 8.104, 23.622], [1.04, 8.106, 23.622], [2.368, 6.693, 18.984], [4.75, 1.437, 19.18], [1.179, 5.288, 18.305], [2.792, 6.958, 23.198], [4.544, 8.103, 23.621], [1.044, 2.856, 23.624], [8.696, 2.114, 16.512], [8.044, 0.413, 23.571], [3.304, 8.517, 17.617], [4.543, 0.412, 23.566], [2.794, 3.18, 21.808], [9.793, 0.459, 21.614], [6.294, 6.956, 23.194], [9.792, 6.957, 23.194], [6.077, 8.527, 14.53], [10.568, 4.145, 19.492], [5.579, 0.82, 12.566], [6.994, 2.205, 16.257], [5.461, 2.468, 12.085], [6.502, 0.746, 15.44], [9.868, 0.129, 15.951], [1.51, 6.805, 14.833], [10.438, 6.247, 12.452], [6.01, 9.44, 17.535], [6.572, 9.556, 15.839], [3.951, -0.393, 15.704], [6.996, 4.32, 14.052], [3.657, 1.814, 16.895], [4.53, 8.834, 12.283], [2.393, -0.31, 14.994], [9.383, 4.713, 15.945], [10.694, 3.844, 16.765], [2.24, 5.724, 16.578], [6.357, 5.919, 13.85], [7.754, 7.074, 18.768], [8.274, 9.122, 15.91]]}, "run_times": ["melt and quench of 2 cells with the learned potential PET-MAD, 64 runs (166 atoms): 2,285 to 4,811 s each on 4 vCPUs (AMD EPYC, Intel Xeon).", "r²SCAN relaxation, 128 runs (166 atoms): 95 to 694 s each on 16 vCPUs (AMD EPYC, Intel Xeon).", "HSE06 single point, 4 runs (166 atoms): 393 to 558 s each on 16 vCPUs (AMD EPYC)."]}